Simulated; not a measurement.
{"formula": "V2GeC", "space_group": "P6_3/mmc", "property": "a first look at the mean thermal expansion and, from orthorhombic up, each axis's", "method": {"name": "quasi-harmonic phonons in a learned potential, starting from the crystal as relaxed in r²SCAN", "program": "the learned potential PET-OMat", "settings": {"potential": "PET-OMat"}, "run_in": "PET-OMat", "by_quantity": ["bulk modulus: PET-OMat, Reuss's bound at 300 K, on a structure that the potential relaxed and DFT didn't", "Grüneisen parameter: PET-OMat, quasi-harmonic to first order, on a structure that the potential relaxed and DFT didn't, at 300 K", "heat capacity: PET-OMat, quasi-harmonic to first order, at constant pressure, on a structure that the potential relaxed and DFT didn't, at 300 K", "linear thermal expansion: PET-OMat, quasi-harmonic to first order, on a structure that the potential relaxed and DFT didn't, at 300 K; a mean over directions", "mean linear thermal expansion: PET-OMat, quasi-harmonic to first order, on a structure that the potential relaxed and DFT didn't; a mean over directions"], "in_general": "The potential, not DFT, relaxes the crystal, whose phonons are calculated with it pulled and pushed. Grüneisen's relation gives the expansion, at the volume of 0 K. A potential's phonons can change erratically with strain. Which axis expands most is often wrong. The potential gives the forces and stresses. Our own scripts relax the crystal and take its compliance and force constants by finite differences, phonopy interpolates those, and the scripts sum over the modes.", "caveats": ["This first-order formula was chosen here over the full quasi-harmonic one because it matched measured expansions better, and this crystal may have been among those compared."]}, "values": {"mean_linear_thermal_expansion_at_300_K_by_a_learned_potential_in_10⁻⁶/K": 8.9, "mean_linear_thermal_expansion_from_300_to_1000_K_by_a_learned_potential_in_10⁻⁶/K": 10.2, "mean_Grüneisen_parameter_at_300_K_by_a_learned_potential": 1.65, "thermal_pressure_coefficient_at_300_K_by_a_learned_potential_in_MPa/K": 4.57, "Reuss_bulk_modulus_at_300_K_by_a_learned_potential_in_GPa": "165.9 (and 179.4 at 0 K without vibrations)", "heat_capacity_at_constant_pressure_at_300_K_by_a_learned_potential_in_J/(K·mol_of_atoms)": 20.2, "thermal_expansion_along_a_at_300_K_by_a_learned_potential_in_10⁻⁶/K": 7.7, "thermal_expansion_along_b_at_300_K_by_a_learned_potential_in_10⁻⁶/K": 7.7, "thermal_expansion_along_c_at_300_K_by_a_learned_potential_in_10⁻⁶/K": 11.4}, "structure": {"cell": {"a": 3.001, "c": 12.031}, "sites": [["V", "4f", "1/3", "2/3", 0.5888], ["Ge", "2c", "1/3", "2/3", 0.25], ["C", "2a", 0, 0, 0]], "relaxed_in": "r²SCAN", "starting_structure": "a calculated one from the Materials Project"}, "notes_on_the_results": {"notes": ["Thermal expansion, quasi-harmonic to first order, in the learned potential PET-OMat, which learned PBE. The potential itself relaxed the crystal, to 11.88 Å³ per atom, and every value here is for that structure, which DFT didn't relax. The phonons are on a dense mesh, with the crystal pulled and pushed a little. The axes are those of its cell in P6_3/mmc, with a = 3.00 and c = 12.17 Å. The values along them are very unsure: the length of our pulls alone can part two equivalent directions by 10 × 10⁻⁶/K, as it did when hcp Zr was treated as orthorhombic. It leaves out electrons, spins, defects, melting and other changes of phase, and any anharmonicity beyond the modes' shift with strain.", "At 300 K the mean linear coefficient is 8.9 × 10⁻⁶/K: 7.7 across c and 11.4 along c. The mean coefficient is 4.0 at 100 K, 7.4 at 200 K, 9.6 at 400 K, 10.0 at 500 K, 10.4 at 700 K, 10.6 at 1000 K and 10.7 at 1300 K, and averages 10.2 from 300 to 1000 K. The modes and the stiffness are kept as at 0 K, so a real crystal's coefficient usually rises further when hot.", "At 300 K the coefficient is the mean Grüneisen parameter, 1.65, times the heat capacity, 2.77 J/(K cm³), over three times the bulk modulus, 171.5 GPa by Reuss's bound, all at the volume that zero-point motion gives at 0 K. The first two multiply to the thermal pressure coefficient, by which the pressure rises at fixed volume: 4.57 MPa/K.", "The lowest third of the modes, at 158 cm⁻¹ on average and with 65% of their kinetic energy on Ge, have a Grüneisen parameter of 1.65, and add 3.5 × 10⁻⁶/K to the mean coefficient. For the middle third (264 cm⁻¹, 88% on V) those are 1.80 and 3.5, and for the highest (556 cm⁻¹, 70% on C) 1.43 and 1.8.", "If the cell were held, the thermal pressure would grow by 4.34 across c and 5.07 along c, in MPa/K. The compliances that turn that into strain, at the volume of 0 K, are S₁₁ + S₁₂ = 3.16, S₁₃ = −1.19 and S₃₃ = 4.27 per TPa.", "Zero-point motion changes the static crystal's volume by +0.71%, and warming to 300 K by a further +0.47%. That takes the bulk modulus from the static crystal's 179.4 GPa to 165.9. The heat capacity at 300 K is 19.9 J/(K·mol of atoms) at constant volume, and 20.2 at constant pressure."], "on_the_method": {"caveats": ["The phonons are on a dense mesh, with the crystal pulled and pushed a little. The axes are those of its cell in P6_3/mmc, with a = 3.00 and c = 12.17 Å. The values along them are very unsure: the length of our pulls alone can part two equivalent directions by 10 × 10⁻⁶/K, as it did when hcp Zr was treated as orthorhombic. It leaves out electrons, spins, defects, melting and other changes of phase, and any anharmonicity beyond the modes' shift with strain."]}}, "run_times": {"this_calculation": ["The learned potential PET-OMat, relaxation (8 atoms): 10 s on 4 vCPUs (Intel Xeon).", "The learned potential PET-OMat, relaxation, and quasi-harmonic phonons in supercells (8-atom unit cell): 1.7 min on 4 vCPUs (Intel Xeon).", "Together these used 7.4 vCPU-minutes."]}}